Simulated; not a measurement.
{"formula": "Sr4Au7Sn9", "space_group": "P-4m2", "property": "Bader charges", "method": {"name": "r²SCAN, with Bader's analysis of the density", "program": "our DFT code", "known_error": "In our tests on over 100 crystals, our DFT code's and VASP's mean charges of an element differed by 0.01 e in the median, and by about 0.3 e at most, in perchlorates, where our DFT code's match a calculation with all the electrons."}, "notes": ["Sites are numbered by element in the order of the structure's list, and are given only where an element's atoms differ by 0.05 e or more.", "A Bader charge is not an oxidation state: in a salt it's usually smaller, and in an alloy it also counts how the atoms share the space.", "Our own script averages the atoms' charges, and gives any maximum of the density on a bond between two like atoms of a non-metal or metalloid to those atoms.", "Electrons between the atoms, as in an electride, count as an atom's unless the density has a maximum there.", "The values leave out spin–orbit coupling.", "The remaining notes are on the crystal's structure and ground state.", "r²SCAN puts grey tin, the reference for Sn, about 0.1 eV per atom too far below white tin, the metal (against the real difference in Mehl et al., arXiv:2010.07168). So a metal's formation energy can be about 0.1 eV too high for each Sn atom, as our fit to measured intermetallics also finds, with a wide scatter. That changes its energy above the hull only where elemental Sn is a competing phase."], "values": {"mean_charges_e": {"Sr": 1.46, "Au": -1.06, "Sn": 0.18}, "charges_of_unlike_sites_e": {"Au1": -0.9, "Au2": -0.9, "Au3": -0.94, "Au4": -1.17, "Au5": -1.16, "Sn1": -0.04, "Sn2": 0.26, "Sn3": 0.27, "Sn4": -0.03, "Sn5": 0.31}, "mean_basin_volumes_Å3": {"Sr": 20.7, "Au": 28.8, "Sn": 25.6}}, "structure": {"cell": {"a": 4.733, "c": 22.983}, "sites": [["Sr", "2g", 0, 0.5, 0.1168], ["Sr", "2g", 0, 0.5, 0.6302], ["Au", "1a", 0, 0, 0], ["Au", "1b", 0.5, 0.5, 0], ["Au", "1c", 0.5, 0.5, 0.5], ["Au", "2g", 0, 0.5, 0.3121], ["Au", "2g", 0, 0.5, 0.8211], ["Sn", "1d", 0, 0, 0.5], ["Sn", "2e", 0, 0, 0.2444], ["Sn", "2f", 0.5, 0.5, 0.2448], ["Sn", "2g", 0, 0.5, 0.4278], ["Sn", "2g", 0, 0.5, 0.9379]], "relaxed_in": "r²SCAN", "starting_structure": "a calculated one from the Materials Project"}, "ground_state": {"method": "r²SCAN", "program": "our DFT code", "energy_above_hull_meV_per_atom": 18, "magnetic_order": "none"}, "run_times": {"this_property": ["Our DFT code, r²SCAN single point with Bader charges (20 atoms, 256 k-points): 33 s on 16 vCPUs (AMD EPYC)."]}}